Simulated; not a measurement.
{"formula": "Mg3In4Sn2", "space_group": "C2/c", "property": "Bader charges", "method": {"name": "r²SCAN, with Bader's analysis of the density", "program": "our DFT code", "known_error": "In our tests on over 100 crystals, our DFT code's and VASP's mean charges of an element differed by 0.01 e in the median, and by about 0.3 e at most, in perchlorates, where our DFT code's match a calculation with all the electrons."}, "notes": ["Sites are numbered by element in the order of the structure's list, and are given only where an element's atoms differ by 0.05 e or more.", "A Bader charge is not an oxidation state: in a salt it's usually smaller, and in an alloy it also counts how the atoms share the space.", "Our own script averages the atoms' charges, and gives any maximum of the density on a bond between two like atoms of a non-metal or metalloid to those atoms.", "Electrons between the atoms, as in an electride, count as an atom's unless the density has a maximum there.", "The values leave out spin–orbit coupling.", "The remaining notes are on the crystal's structure and ground state.", "r²SCAN puts grey tin, the reference for Sn, about 0.1 eV per atom too far below white tin, the metal (against the real difference in Mehl et al., arXiv:2010.07168). So a metal's formation energy can be about 0.1 eV too high for each Sn atom, as our fit to measured intermetallics also finds, with a wide scatter. That changes its energy above the hull only where elemental Sn is a competing phase."], "values": {"mean_charges_e": {"Mg": 1.45, "In": -0.63, "Sn": -0.92}, "charges_of_unlike_sites_e": {"In1": -0.65, "In2": -0.6}, "mean_basin_volumes_Å3": {"Mg": 8.3, "In": 31.3, "Sn": 34.8}}, "structure": {"cell": {"a": 14.72, "b": 10.892, "c": 5.608, "beta": 102.25}, "sites": [["Mg", "4e", 0, 0.125, 0.25], ["Mg", "8f", 0.1689, 0.3756, 0.0821], ["In", "8f", 0.0525, 0.3754, 0.5261], ["In", "8f", 0.1095, 0.1262, 0.7984], ["Sn", "8f", 0.2227, 0.1252, 0.359]], "relaxed_in": "r²SCAN", "starting_structure": "a calculated one from the Alexandria database"}, "ground_state": {"method": "r²SCAN", "program": "our DFT code", "energy_above_hull_meV_per_atom": 88, "magnetic_order": "none"}, "run_times": {"this_property": ["Our DFT code, r²SCAN single point with Bader charges (18 atoms, 243 k-points): 35 s on 16 vCPUs (Intel Xeon)."]}}